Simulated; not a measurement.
{"formula": "K2ThTeO6", "space_group": "Fm-3m", "property": "effective masses", "method": {"name": "r²SCAN without spin–orbit coupling or phonons, as the bare bands' conductivity masses, averaged over each edge's carriers at 300 K", "program": "The DFT code and BoltzTraP2 26.3.1", "known_error": "We have no test on the bands of thorium, whose masses depend strongly on the functional."}, "notes": ["The distance to the next band is the least at one k-point, among the states within 0.1 eV of the edge.", "In reality an actinide's 5f bands are much changed by spin–orbit coupling and by correlation, which are left out, so the figures for any edge that is made of them are only a rough guide.", "The remaining notes are on the crystal's structure and ground state.", "The gap in r²SCAN is typically 20 to 30% too narrow, by our tests."], "values": {"electron_mass_mₑ": 0.67, "electron_density_of_states_mass_mₑ": 1.3, "effective_density_of_conduction_states_at_300_K_per_cm3": 3.9e+19, "conduction_bottom_at": "X", "distance_to_the_next_conduction_band_eV": 1.75, "hole_mass_mₑ": 2.3, "hole_density_of_states_mass_mₑ": 9.6, "effective_density_of_valence_states_at_300_K_per_cm3": 7.4e+20, "valence_top_at": "Γ", "distance_to_the_next_valence_band_eV": 0.0}, "structure": {"cell": {"a": 8.437}, "sites": [["K", "8c", 0.25, 0.25, 0.25], ["Th", "4a", 0, 0, 0], ["Te", "4b", 0.5, 0.5, 0.5], ["O", "24e", 0.2709, 0, 0]], "relaxed_in": "r²SCAN", "starting_structure": "a calculated one from the Alexandria database"}, "ground_state": {"method": "r²SCAN", "program": "dft", "energy_above_hull_meV_per_atom": 0, "magnetic_order": "none"}, "notes_on_the_results": {"notes": ["Three bands meet at the valence top, to within 5 meV."]}, "run_times": {"this_property": ["r²SCAN single point with band energies, 3 runs (10 atoms, 4×4×4 k-mesh): from 8 s (bands at 15 k-points) to 12 s (bands at 20 k-points) on 4 vCPUs, summing to 31 s.", "r²SCAN single point with band energies, 3 runs (10 atoms, 4×4×4 k-mesh): from 7 s (bands at 320 k-points) to 10 s (bands at 198 k-points) on 16 vCPUs, summing to 25 s.", "BoltzTraP2, band interpolation and Boltzmann transport (10 atoms, 4 bands, 317 irreducible k-points): 14 s on 4 vCPUs (AMD EPYC).", "Together these used 9.7 vCPU-minutes."]}}